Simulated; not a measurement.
{"formula": "CsNa2BiCl6", "space_group": "R3", "property": "spin–orbit splittings at the band edges", "method": {"name": "r²SCAN with spin–orbit coupling", "program": "dft", "known_error": "In our tests on 11 semiconductors with no atom heavier than tellurium, r²SCAN's split-off energies were typically 5% under the measured ones (in Carrier and Wei, arXiv:cond-mat/0403409), while its gaps are usually too narrow, and its spin splittings have had only one test against measurement (Sakano et al., arXiv:1205.3005)."}, "notes": ["The bands, and so the gap, were made self-consistent with spin–orbit coupling, with no atom moved.", "Coordinates of k are in the reciprocal axes of the conventional cell.", "The remaining notes are on the crystal's structure and ground state.", "Without spin–orbit coupling, the gap in r²SCAN+rVV10 of a compound of Pb, Bi or Po can be far wider than the real one, as it is in PbTe and Bi₂Te₃.", "With spin–orbit coupling a gap in r²SCAN+rVV10 is usually too narrow, so it needn't be nearer the real one than the gap without."], "values": {"r²SCAN_gap_without_the_coupling_eV": 4.44, "r²SCAN_gap_with_the_coupling_eV": 3.36, "valence_top_at": "near k = (0.33, −0.25, 0.08)", "conduction_bottom_at": "near k = (0.06, 0, 1.31)", "valence_spin_splitting_meV": 24, "conduction_spin_splitting_meV": 20, "conduction_spin_splitting_coefficient_α_eV_Å": 0.18}, "structure": {"cell": {"a": 7.216, "c": 19.384}, "sites": [["Cs", "3a", 0, 0, 0], ["Na", "3a", 0, 0, 0.2176], ["Na", "3a", 0, 0, 0.7406], ["Bi", "3a", 0, 0, 0.5447], ["Cl", "9b", -0.0085, 0.3269, 0.1438], ["Cl", "9b", 0.1303, 0.7821, 0.3031]], "relaxed_in": "r²SCAN+rVV10", "starting_structure": "a calculated one from the Alexandria database"}, "ground_state": {"method": "r²SCAN+rVV10", "program": "dft", "energy_above_hull_meV_per_atom": 35, "magnetic_order": "none"}, "notes_on_the_results": {"notes": ["Without the coupling, the conduction edge at the zone-boundary point k = (0, 0, 1.5) has three levels within 394 meV. With it, the second pair of levels there lies 1.69 eV higher than the first, and the third 2.00 eV higher. The closest fit to one threefold level has a split-off energy of 1.82 eV. That doesn't count as a value, since levels so far apart may be unrelated, and fit by chance.", "Without the coupling, the valence edge isn't a threefold level that lies clear of the other bands, so it gets no split-off energy.", "Spins at the valence edge: the band's two branches lie 24 meV apart. The edge is a valley away from the k-points at which time reversal makes them meet, so it has no linear coefficient. Of such points the band comes nearest to the edge at the zone-boundary point k = (0.5, 0, 0.5), 54 meV lower, near which its branches part by 2αk, with α of 0.07 eV Å roughly along [2 1 1], 0.05 roughly along [1 3 0], and next to nothing at right angles to both.", "Spins at the conduction edge: the band's two branches lie 20 meV apart. The edge lies 0.084 Å⁻¹ from the zone-boundary point k = (0, 0, 1.5), where time reversal makes them meet, and 5.8 meV lower than the band there. Near that point they part by 2αk, with a linear coefficient α of 0.18 eV Å across [0 0 1] and next to nothing along it. The spins mix Rashba's pattern with a radial one. Their component along any one axis makes up at most 50% of their squared length, with each direction of k weighted by its splitting squared. Rashba's pattern makes up 42% of the spins' squared length, with the same weights."]}, "run_times": {"this_property": ["r²SCAN single point, 2 runs (10 atoms): 5 s (50 k-points) and 8 s (5×5×5 k-mesh) on 4 vCPUs (AMD EPYC).", "r²SCAN single point with band energies, 3 runs (10 atoms, 50 k-points): from 10 s (bands at 33 k-points) to 31 s (bands at 42 k-points) on 4 vCPUs, summing to 57 s.", "r²SCAN+SOC single point with band energies (10 atoms, 50 k-points, with a search for the band edges over many further k-points): 27 s on 16 vCPUs (Intel Xeon).", "Together these used 12 vCPU-minutes."]}}